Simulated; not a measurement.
{"material": "amorphous SiO₂/largely crystalline HfO₂ with an oxide layer of 75% Ta and 25% Li", "family": "dipole layers between amorphous silica and largely crystalline hafnia", "design": {"dopant": "Li", "codopant": "Ta", "share": 75}, "added_cations_1e14_per_cm2": {"Li": 1.81, "Ta": 5.44}, "method": "Learned potentials made this structure. NEP89 quenched the two films, and PET-MAD relaxed them, and then, with every mass set to 25 u, melted the middle of the stack at 5000 K, held it at 3200 K for 4.5 ps, cooled it to 1400 K in 9 ps and then to 100 K, and relaxed it. r²SCAN at 500 eV (PAW, Γ point, dipole correction) then relaxed it for up to 12 steps, towards 0.12 eV/Å. Atoms tagged 0 stayed where the potentials put them, and those tagged 2 moved as one body. The undoped stacks' and crystalline oxides' values were calculated beforehand in the DFT code, with the same PAW files. A threshold shift is the vacuum step of a blank, which is the same stack with a layer of HfO₂, less this stack's.", "check_against_measurements": "This method missed its check: for six elements, differences between mean shifts were 0.32 V off, where 0.25 was allowed and predicting no change gives 0.44. That supports a large change's direction, and not its size. The other quantities are unchecked. No measured shift was compared for Li.", "limits": "There is no silicon channel, gate metal or fixed charge, and the layer was put at the interface by hand. The potentials have no explicit long-range electrostatics. PET-MAD's energies favour large dipoles more than r²SCAN's do, so it probably exaggerates differences between layers. The slab's free faces can set its gap. The melt's height is fixed by an assumed volume for each oxide, which the added thickness mostly repeats.", "note": "This is one small glass. Its step scatters from glass to glass by 0.6 to 1.2 V, depending on the layer, so only the mean of many is a prediction. A state's shares are as the DFT code divides it among the atoms, and another division would give other shares.", "zero_of_the_shifts": "The blank only adds HfO₂ to HfO₂, which should shift nothing, yet its vacuum step lies 0.26 ± 0.05 V from that of the stack with no layer, for an unknown cause. So the zero of these shifts is unsure by about that much, and those from the blank were mostly more negative than the measured ones.", "threshold_shift_of_all_cells_V": {"mean": -0.517, "standard_error": 0.08, "cells": 126, "mean_from_the_stack_with_no_layer": -0.257}, "r2SCAN": {"vacuum_step_hafnia_less_silica_eV": 1.149, "slab_gap_eV": 3.09, "highest_filled_state_shares": {"O": 0.95, "Si": 0.0, "Hf": 0.05, "Ta": 0.0, "Li": 0.0}, "lowest_empty_state_shares": {"O": 0.72, "Si": 0.27, "Hf": 0.0, "Ta": 0.0, "Li": 0.0}, "threshold_shift_V": -3.148, "largest_force_left_eV_per_angstrom": 0.067, "dopants": {"Li": {"effective_coordination_number": 2.47, "oxygen_bond_angstrom": 1.861, "share_of_its_oxygens_on_Si": 0.2, "share_of_its_oxygens_on_Hf": 0.6}, "Ta": {"effective_coordination_number": 4.85, "oxygen_bond_angstrom": 1.927, "share_of_its_oxygens_on_Si": 0.22, "share_of_its_oxygens_on_Hf": 0.48}}, "Si_O_Si_bridges": 45, "oxygens_on_one_Si": 5, "O_O_bonds": 0}, "HSE06_on_that_structure": {"vacuum_step_hafnia_less_silica_eV": 1.155, "slab_gap_eV": 4.037}, "structure_from_the_learned_potentials": {"cell_angstrom": [10.5, 10.5, 29.0], "elements": "O O O O Si O O Si O O O Si O O Si O O Si O O O O O O O O O O Si O Si O Si O O Si O Si O O O O Si O Si O O Si O O Si Si Si O O Si O O O O O Si Si O Si Si O Si Si Si O O O O O O O O O O O Hf Hf O Hf Hf O O O O O O O O O O O O O Hf O Hf O Hf O O O Hf O O O O Hf O O O O O Hf O Hf O Hf Hf Hf Hf Hf Hf Hf Hf O O O Hf Hf O O Hf O O O Hf O Hf O O O Ta O Ta O O O Li O O O Ta O Li Ta O O O Ta O Ta O", "tags": "101111010100111100110011010010011000100010010101010101110000000101001001112111112221212111222121222222121211122211112212112111112122122222221112111111111111111111111111", "positions_angstrom": [[1.343, 1.77, 9.9], [8.316, 8.392, 5.326], [5.032, 3.913, 11.567], [1.402, 0.406, 12.253], [1.443, 1.838, 11.558], [8.763, 4.71, 11.99], [6.318, 6.711, 5.148], [4.487, 2.431, 11.381], [1.421, 1.264, 5.402], [3.755, 9.896, 9.95], [6.534, 1.057, 5.826], [5.37, 5.598, 5.839], [1.95, 5.744, 17.968], [4.265, 5.37, 9.627], [8.384, 9.05, 11.464], [0.192, 2.809, 11.942], [9.181, 1.003, 5.468], [1.27, 0.757, 8.698], [5.549, 1.47, 12.119], [8.126, 2.146, 11.58], [0.269, 9.429, 5.602], [5.67, 9.144, 5.634], [8.144, 7.499, 12.0], [3.179, 7.606, 8.603], [2.613, 5.385, 7.442], [6.639, 5.763, 10.774], [7.86, 4.992, 8.004], [8.038, 2.604, 7.184], [5.081, 5.444, 11.047], [3.978, 0.631, 5.602], [2.709, 4.539, 6.058], [9.113, 6.191, 9.927], [2.633, 8.682, 9.696], [3.137, 3.019, 6.356], [5.168, 0.045, 7.9], [8.206, 8.943, 8.227], [1.403, 9.677, 9.184], [0.126, 0.5, 5.985], [1.202, 4.577, 5.466], [2.591, 0.856, 7.772], [2.939, 2.403, 11.862], [9.595, 8.329, 7.648], [6.825, 8.054, 5.909], [4.436, 6.469, 12.08], [2.78, 1.459, 6.271], [4.464, 1.952, 9.758], [8.992, 4.563, 5.664], [8.153, 6.049, 11.25], [10.44, 6.802, 5.674], [3.95, 8.598, 14.09], [10.389, 5.257, 6.147], [0.483, 9.742, 13.015], [3.793, 6.082, 8.283], [9.852, 9.559, 11.844], [9.423, 3.59, 9.73], [7.132, 1.204, 12.497], [3.939, 5.173, 5.171], [8.042, 10.459, 7.661], [7.034, 8.044, 7.538], [0.086, 0.824, 7.597], [4.993, 6.322, 7.24], [9.786, 8.22, 6.032], [7.77, 4.099, 6.654], [8.159, 9.009, 9.837], [9.235, 4.966, 8.873], [4.193, 0.58, 9.018], [6.305, 4.276, 5.996], [5.329, 0.082, 6.277], [9.249, 3.296, 11.328], [7.97, 1.132, 6.549], [10.423, 5.112, 7.781], [2.493, 7.941, 11.073], [4.525, 5.289, 18.347], [9.859, 3.633, 20.174], [5.722, 7.069, 23.798], [9.854, 7.054, 20.176], [4.633, 3.497, 20.185], [7.126, 3.37, 19.628], [4.549, 0.011, 19.986], [7.345, 5.352, 18.12], [8.485, 1.817, 22.036], [1.765, 8.814, 23.424], [4.351, 0.065, 22.325], [9.204, 8.493, 14.323], [9.599, 3.567, 22.325], [6.005, 5.199, 19.695], [5.763, 5.312, 21.842], [9.854, 5.266, 18.19], [7.128, 0.091, 20.096], [7.489, 8.786, 18.339], [8.164, 7.063, 23.851], [2.912, 0.065, 23.849], [3.236, 5.316, 22.037], [3.466, 10.317, 16.239], [0.472, 7.067, 23.796], [1.894, 3.703, 19.739], [5.722, 3.565, 23.8], [0.515, 8.813, 21.84], [2.913, 3.565, 23.852], [1.764, 5.315, 23.424], [8.164, 0.064, 23.849], [7.017, 8.814, 23.426], [4.921, 8.682, 17.896], [1.765, 1.813, 23.425], [2.423, 8.813, 18.452], [0.513, 5.316, 21.838], [9.877, 10.492, 20.227], [0.863, 8.845, 19.77], [4.635, 7.171, 20.204], [3.236, 1.816, 22.036], [8.487, 8.814, 22.035], [8.484, 5.316, 22.034], [8.544, 7.0, 18.573], [1.954, 1.939, 18.006], [2.827, 4.187, 16.253], [8.798, 7.334, 16.542], [8.164, 3.566, 23.852], [5.763, 1.807, 21.843], [3.406, 7.1, 18.637], [0.512, 1.806, 21.84], [3.275, 3.598, 18.229], [6.997, 1.205, 17.874], [7.016, 1.813, 23.427], [6.026, 8.822, 19.729], [3.085, 0.265, 18.256], [0.703, 5.372, 19.714], [0.671, 1.93, 19.671], [8.599, 3.662, 18.265], [4.35, 3.566, 22.329], [5.831, 1.737, 19.665], [2.913, 7.064, 23.85], [5.764, 8.813, 21.842], [1.004, 10.144, 16.866], [9.601, 0.066, 22.323], [7.016, 5.315, 23.427], [3.236, 8.815, 22.035], [0.472, 3.567, 23.794], [4.351, 7.067, 22.326], [5.723, 0.066, 23.798], [0.472, 0.065, 23.796], [9.614, 1.819, 18.375], [8.6, 10.464, 18.671], [7.077, 6.995, 20.016], [9.601, 7.066, 22.323], [8.784, 10.415, 16.418], [8.071, 2.959, 16.321], [6.19, 7.83, 15.24], [10.349, 8.981, 16.09], [9.986, 8.749, 18.22], [7.452, 1.13, 16.01], [5.998, 10.446, 15.67], [1.903, 7.032, 20.098], [7.926, 5.539, 14.35], [1.811, 0.543, 15.503], [2.474, 6.055, 14.026], [3.65, 7.119, 16.4], [1.804, 0.216, 19.892], [2.272, 5.979, 15.966], [0.319, 10.33, 14.504], [8.014, 3.776, 14.626], [7.933, 7.246, 14.91], [1.328, 8.385, 13.205], [7.44, 1.613, 14.037], [0.878, 7.354, 15.948], [2.998, 7.514, 12.951], [4.469, 1.928, 18.132], [4.766, 8.985, 15.946], [7.35, 10.128, 12.117]]}, "structure_after_r2SCAN": {"cell_angstrom": [10.5, 10.5, 29.0], "elements": "O O O O Si O O Si O O O Si O O Si O O Si O O O O O O O O O O Si O Si O Si O O Si O Si O O O O Si O Si O O Si O O Si Si Si O O Si O O O O O Si Si O Si Si O Si Si Si O O O O O O O O O O O Hf Hf O Hf Hf O O O O O O O O O O O O O Hf O Hf O Hf O O O Hf O O O O Hf O O O O O Hf O Hf O Hf Hf Hf Hf Hf Hf Hf Hf O O O Hf Hf O O Hf O O O Hf O Hf O O O Ta O Ta O O O Li O O O Ta O Li Ta O O O Ta O Ta O", "tags": "101111010100111100110011010010011000100010010101010101110000000101001001112111112221212111222121222222121211122211112212112111112122122222221112111111111111111111111111", "positions_angstrom": [[1.298, 1.787, 9.874], [8.316, 8.392, 5.326], [4.996, 3.906, 11.533], [1.378, 0.405, 12.193], [1.373, 1.851, 11.535], [8.696, 4.669, 11.945], [6.318, 6.711, 5.148], [4.388, 2.456, 11.32], [1.421, 1.264, 5.402], [3.738, 9.857, 9.93], [6.534, 1.057, 5.826], [5.37, 5.598, 5.839], [1.406, 5.834, 17.791], [4.237, 5.378, 9.626], [8.293, 9.08, 11.434], [0.089, 2.764, 11.918], [9.181, 1.003, 5.468], [1.27, 0.757, 8.698], [5.414, 1.421, 11.978], [8.013, 2.113, 11.473], [0.269, 9.429, 5.602], [5.67, 9.144, 5.634], [8.122, 7.528, 11.934], [3.192, 7.623, 8.529], [2.613, 5.385, 7.442], [6.564, 5.813, 10.799], [7.86, 4.992, 8.004], [8.038, 2.604, 7.184], [5.013, 5.46, 11.077], [3.978, 0.631, 5.602], [2.709, 4.539, 6.058], [9.064, 6.173, 9.93], [2.601, 8.656, 9.641], [3.137, 3.019, 6.356], [5.168, 0.045, 7.9], [8.206, 8.943, 8.227], [1.394, 9.675, 9.133], [0.126, 0.5, 5.985], [1.202, 4.577, 5.466], [2.591, 0.856, 7.772], [2.848, 2.472, 11.811], [9.595, 8.329, 7.648], [6.825, 8.054, 5.909], [4.283, 6.44, 12.089], [2.78, 1.459, 6.271], [4.346, 1.975, 9.689], [8.992, 4.563, 5.664], [8.092, 6.043, 11.268], [10.44, 6.802, 5.674], [3.595, 8.627, 13.968], [10.389, 5.257, 6.147], [0.356, 9.793, 12.901], [3.793, 6.082, 8.283], [9.727, 9.719, 11.721], [9.395, 3.57, 9.695], [6.989, 1.191, 12.394], [3.939, 5.173, 5.171], [8.042, 10.459, 7.661], [7.034, 8.044, 7.538], [0.086, 0.824, 7.597], [4.993, 6.322, 7.24], [9.786, 8.22, 6.032], [7.77, 4.099, 6.654], [8.088, 9.01, 9.807], [9.235, 4.966, 8.873], [4.177, 0.554, 9.02], [6.305, 4.276, 5.996], [5.329, 0.082, 6.277], [9.155, 3.254, 11.287], [7.97, 1.132, 6.549], [10.423, 5.112, 7.781], [2.359, 7.845, 10.95], [4.001, 5.342, 18.216], [9.33, 3.68, 20.02], [5.188, 7.113, 23.647], [9.34, 7.116, 20.012], [4.096, 3.535, 20.017], [6.592, 3.419, 19.499], [4.034, 0.05, 19.831], [6.826, 5.396, 17.984], [7.951, 1.861, 21.885], [1.231, 8.858, 23.273], [3.817, 0.11, 22.174], [8.756, 8.664, 14.229], [9.064, 3.611, 22.174], [5.484, 5.252, 19.555], [5.229, 5.356, 21.691], [9.338, 5.298, 18.042], [6.621, 0.141, 19.944], [7.006, 8.828, 18.193], [7.63, 7.107, 23.7], [2.378, 0.109, 23.698], [2.702, 5.36, 21.886], [3.007, 10.352, 16.109], [-0.063, 7.111, 23.645], [1.37, 3.764, 19.588], [5.188, 3.609, 23.649], [-0.02, 8.857, 21.688], [2.379, 3.609, 23.701], [1.23, 5.359, 23.273], [7.63, 0.108, 23.698], [6.483, 8.858, 23.275], [4.453, 8.725, 17.755], [1.231, 1.857, 23.274], [1.934, 8.862, 18.337], [-0.021, 5.36, 21.687], [9.363, 10.51, 20.066], [0.359, 8.886, 19.634], [4.127, 7.225, 20.055], [2.701, 1.86, 21.885], [7.953, 8.858, 21.884], [7.95, 5.36, 21.883], [8.032, 7.036, 18.418], [1.452, 1.997, 17.862], [2.38, 4.228, 16.129], [8.36, 7.312, 16.374], [7.629, 3.61, 23.701], [5.229, 1.851, 21.692], [2.898, 7.148, 18.502], [-0.022, 1.85, 21.689], [2.79, 3.618, 18.119], [6.509, 1.272, 17.736], [6.481, 1.857, 23.276], [5.537, 8.862, 19.601], [2.572, 0.307, 18.137], [0.183, 5.426, 19.572], [0.159, 1.988, 19.525], [8.08, 3.708, 18.158], [3.816, 3.61, 22.178], [5.32, 1.776, 19.528], [2.379, 7.109, 23.699], [5.229, 8.857, 21.691], [0.554, 10.24, 16.778], [9.067, 0.11, 22.172], [6.482, 5.359, 23.276], [2.701, 8.859, 21.884], [-0.062, 3.611, 23.643], [3.816, 7.111, 22.175], [5.189, 0.11, 23.647], [-0.062, 0.109, 23.645], [9.111, 1.864, 18.229], [8.099, 10.511, 18.524], [6.574, 7.039, 19.868], [9.067, 7.11, 22.172], [8.343, 10.492, 16.282], [7.574, 3.055, 16.188], [5.793, 7.922, 15.139], [9.936, 9.056, 15.977], [9.514, 8.777, 18.037], [7.011, 1.207, 15.89], [5.54, 10.55, 15.496], [1.402, 7.062, 19.956], [7.482, 5.702, 13.997], [1.378, 0.697, 15.465], [2.098, 6.023, 13.884], [3.211, 7.159, 16.253], [1.286, 0.271, 19.747], [1.831, 6.016, 15.852], [0.074, 10.347, 14.368], [7.513, 3.98, 14.572], [7.518, 7.356, 14.745], [1.049, 8.356, 13.006], [7.198, 1.646, 13.917], [0.468, 7.455, 15.755], [2.731, 7.454, 12.872], [3.968, 1.959, 17.981], [4.341, 9.063, 15.841], [7.194, 10.113, 12.03]]}, "run_times": ["melt and quench of 2 cells with the learned potential PET-MAD, 64 runs (168 atoms): 2,199 to 11,601 s each on 4 vCPUs (AMD EPYC, Intel Xeon).", "r²SCAN relaxation, 127 runs (168 atoms): 124 to 690 s each on 16 vCPUs (AMD EPYC, Intel Xeon).", "HSE06 single point, 4 runs (168 atoms): 436 to 1,161 s each on 16 vCPUs (AMD EPYC, Intel Xeon)."]}